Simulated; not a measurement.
{"formula": "Rb2Th2S5", "space_group": "Cmce", "property": "lattice thermal conductivity", "of": {"temperature_K": 600}, "method": {"name": "the phonons' Boltzmann equation with three-phonon, four-phonon and isotope scattering, and wave-like tunnelling between branches, on forces from r²SCAN+rVV10", "program": "The DFT code, phono3py 4.13 and FourPhonon 1.3, with our own scripts for the force constants", "known_error": "In our test of r²SCAN near 300 K on 7 crystals with such strongly damped phonons, it was typically a factor of 1.4 from the measured value, and mostly too low."}, "notes": ["The crystal is taken as perfectly ordered, and any mixing of its elements on one kind of site, as in a solid solution, would usually lower the conductivity, and greatly if their masses differ widely.", "The conductivity is a mean over directions, for the perfect lattice as it is at 0 K, whether or not that survives to this temperature.", "The force constants were fitted to the forces in 78 randomly displaced supercells, with Born charges found by perturbation theory with r²SCAN.", "The strongest bonds set the cubic forces' share, which says little of a loosely held atom.", "The carriers' medians are weighted by the heat that each mode carries, and that of the free path needn't be the product of the other two. These medians follow whichever modes still carry the heat, so more scattering can raise them.", "The carriers' speed along a direction is only its part that way, and the figures that name no direction are of the mean.", "Branches are counted from the lowest at each wavevector.", "The phonons' mesh has 378 wavevectors, and a listed mode's share of the heat is that of all its equivalent wavevectors together. The modes nearest Γ also stand for the longer waves that the mesh misses, so their shares, and those of the lowest frequencies, depend on the mesh.", "Tunnelling between branches is in the conductivity, and is left out of the shares of the heat and of the medians.", "An element's sites are numbered in the order in which the structure lists them.", "Wavevectors q are in the reciprocal axes of the conventional cell.", "The vibrations are calculated without spin–orbit coupling, which can shift them with such heavy atoms.", "The remaining notes are on the crystal's structure and ground state.", "The gap in r²SCAN+rVV10 is typically 20 to 30% too narrow, by our tests.", "With spin–orbit coupling a gap in r²SCAN+rVV10 is usually too narrow, so it needn't be nearer the real one than the gap without."], "caution": "Some of these results are doubtful; see the notes after them.", "structure": {"cell": {"a": 15.896, "b": 7.874, "c": 7.88}, "sites": [["Rb", "8d", 0.2074, 0, 0], ["Th", "8f", 0, 0.1648, 0.3352], ["S", "4a", 0, 0, 0], ["S", "16g", 0.1103, 0.1444, 0.6442]], "relaxed_in": "r²SCAN+rVV10", "starting_structure": "a calculated one from the Alexandria database"}, "values": {"conductivity_W_per_m_K": 0.92, "conductivity_by_axis_W_per_m_K": {"a": 0.52, "b": 1.1, "c": 1.2}, "isotopically_pure_conductivity_W_per_m_K": 0.92, "conductivity_in_100_nm_grains_W_per_m_K": 0.8, "conductivity_by_axis_within_one_100_nm_grain_W_per_m_K": {"a": 0.44, "b": 0.94, "c": 1.0}, "frequency_below_which_heat_is_carried_in_100_nm_grains_cm-1": {"50%": 37, "90%": 130}, "percent_of_heat_by_the_lowest_three_branches_in_100_nm_grains": 72, "lattice_thermal_diffusivity_mm2_per_s": 0.62, "isochoric_heat_capacity_MJ_per_m3_K": 1.49, "heat_carriers": {"median_free_path_nm": 14, "median_speed_km_per_s": 2.2, "median_lifetime_ps": 6.1, "percent_of_heat_capacity_that_carries_half_the_heat": 0.72}, "heat_carriers_along_the_best_direction": {"median_speed_km_per_s": 1.8, "median_lifetime_ps": 5.9, "percent_of_heat_capacity_that_carries_half_the_heat": 0.46}, "heat_carriers_along_the_worst_direction": {"median_speed_km_per_s": 1.7, "median_lifetime_ps": 8.0, "percent_of_heat_capacity_that_carries_half_the_heat": 0.17}, "frequency_below_which_heat_is_carried_cm-1": {"50%": 35, "90%": 112}, "percent_of_heat_by_frequency_cm-1": {"0 to 20": 17, "20 to 40": 47, "40 to 60": 16, "60 to 80": 3, "80 to 100": 5, "100 to 120": 2, "120 to 140": 2, "140 to 160": 1, "160 to 180": 1, "180 to 200": 1, "over 200": 5}, "percent_of_heat_by_branch": {"1": 22, "2": 29, "3": 26, "4": 1, "5": 2, "6": 1, "7 to 54": 20}, "modes_that_carry_the_most_heat": [{"branch": 3, "at": "q = (1/3, 1/9, 1/7)", "equivalent_wavevectors": 8, "frequency_cm-1": 38, "speed_km_per_s": 3.9, "lifetime_ps": 6.8, "percent_of_heat": 3.7}, {"branch": 3, "at": "q = (0, 1/9, 0)", "equivalent_wavevectors": 2, "frequency_cm-1": 20, "speed_km_per_s": 4.1, "lifetime_ps": 25, "percent_of_heat": 3.5}, {"branch": 3, "at": "q = (0, 1/9, 1/7)", "equivalent_wavevectors": 4, "frequency_cm-1": 35, "speed_km_per_s": 4.3, "lifetime_ps": 9.2, "percent_of_heat": 3.2}, {"branch": 3, "at": "q = (0, 0, 1/7)", "equivalent_wavevectors": 2, "frequency_cm-1": 25, "speed_km_per_s": 4.1, "lifetime_ps": 16, "percent_of_heat": 3.1}, {"branch": 2, "at": "q = (1/3, 1/9, 0)", "equivalent_wavevectors": 4, "frequency_cm-1": 20, "speed_km_per_s": 2.8, "lifetime_ps": 15, "percent_of_heat": 2.5}, {"branch": 3, "at": "q = (1/3, 0, 0)", "equivalent_wavevectors": 2, "frequency_cm-1": 26, "speed_km_per_s": 3.5, "lifetime_ps": 14, "percent_of_heat": 2.3}, {"branch": 2, "at": "q = (1/3, 1/9, 1/7)", "equivalent_wavevectors": 8, "frequency_cm-1": 25, "speed_km_per_s": 2.5, "lifetime_ps": 10, "percent_of_heat": 2.3}, {"branch": 2, "at": "q = (0, 0, 1/7)", "equivalent_wavevectors": 2, "frequency_cm-1": 17, "speed_km_per_s": 2.7, "lifetime_ps": 23, "percent_of_heat": 2.0}], "heat_capacity_weighted_anharmonic_linewidth_percent_of_frequency": 7.6, "cubic_forces_at_classical_thermal_displacements_percent_of_harmonic": 24, "four_phonon_percent_of_heat_carrying_phonons_scattering": 10, "tunnelling_percent_of_conductivity": 23}, "ground_state": {"method": "r²SCAN+rVV10", "program": "dft", "energy_above_hull_meV_per_atom": 4, "magnetic_order": "none"}, "notes_on_the_results": {"notes": ["The conductivity would be 9% higher without four-phonon scattering, and unchanged in the relaxation-time approximation.", "Our own correction for the longest sound waves, which phono3py's mesh samples poorly, gives 11% of the conductivity.", "The grains' walls are taken to scatter every phonon. The conductivity in grains includes 0.21 W/(m K) of tunnelling, which was calculated again with the walls' scattering added to the modes' widths. The values by axis within one grain include tunnelling.", "Tunnelling isn't calculated again for the mean values without four-phonon scattering and with one isotope of each element, but is held at 0.21 W/(m K).", "By the fitted force constants, the lowest optical mode at Γ is 54 cm⁻¹, with 65% of its kinetic energy on Rb and 31% on Th; and the lowest mode of the waves that double the cell, at the zone-boundary point q = (1, 0, 0), is 20 cm⁻¹, moving the atoms mostly along c, with 76% of its kinetic energy on Th and 18% on S (14% on S2). Under 40 cm⁻¹ the fit can be off by tens of cm⁻¹, and can hide a weak instability. A mode can be low because its atoms are heavy, so these shares needn't show which atom is held most loosely.", "At 600 K its phonons are strongly damped. Heat then also shifts their frequencies, which is left out, and can change the value by a third or more.", "A separate calculation of its harmonic spectrum, by frozen waves, found no imaginary mode at its own wavevectors."]}, "run_times": {"this_property": ["Drawing of randomly displaced supercells: 1 s on 4 vCPUs (AMD EPYC).", "r²SCAN+rVV10 single point, 82 runs: from 10 s (54 atoms, 6 k-points) to 91 s (90 atoms, 4 k-points) on 16 vCPUs, summing to 46 min.", "r²SCAN DFPT permittivity and Born charges with their ground state (18 atoms, 36 k-points, further k-points of its own for the field's response): 92 s on 16 vCPUs (Intel Xeon).", "phono3py and FourPhonon, phonon Boltzmann transport with three-phonon scattering and randomly sampled four-phonon processes, after a fit of force constants to given forces (18 atoms, 378 three-phonon q-points): 4.2 min on 16 vCPUs (AMD EPYC).", "Together these used 14 vCPU-hours."]}}